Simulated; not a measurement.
{"formula": "Bi7Ta3O18", "space_group": "C2/m", "property": "refractive index and optical absorption", "method": {"name": "r²SCAN with spin–orbit coupling, by independent particles, with the shift that would give HSE06's gap without the coupling, and without excitons, local fields or phonons", "program": "dft", "known_error": "In our tests it missed 15 measured gaps of compounds of Tl, Pb or Bi by 0.4 eV on average, mostly too low, and eight refractive indices were 4% too high."}, "notes": ["Each transition is smeared by 0.1 eV, which limits how well an onset is placed.", "The onsets share the error of HSE06's gap. In our tests on 25 oxides of early transition metals to which it gave 2 to 4 eV, HSE06 missed the measured gap, mostly an edge of absorption, by 0.4 eV on average, and was usually too wide.", "The remaining notes are on the crystal's structure and ground state.", "With spin–orbit coupling a gap in r²SCAN is usually too narrow, so it needn't be nearer the real one than the gap without."], "caution": "The crystal's structure or ground state is in some doubt; see the notes after the results.", "values": {"refractive_index_at_long_wavelengths": 2.37, "electronic_permittivity": 5.63, "refractive_index_at_589_nm": 2.48, "refractive_index_at_589_nm_by_polarisation": {"at 24° from a": 2.44, "along b": 2.49, "at 28° from c": 2.51}, "birefringence_at_long_wavelengths": 0.066, "birefringence_at_589_nm": 0.071, "abbe_number": 17, "onset_of_direct_absorption_at_1_per_μm_eV": 3.6, "onset_above_band_gap_eV": 0.36, "onset_of_direct_absorption_at_10_per_μm_eV": 4.03, "direct_absorption_at_589_nm_per_μm": 0, "efficiency_of_an_ideal_solar_cell_0.5_μm_thick_by_direct_absorption_percent": 0.9}, "structure": {"cell": {"a": 32.29, "b": 7.612, "c": 6.66, "beta": 93.68}, "sites": [["Bi", "4i", 0.0514, 0, 0.1481], ["Bi", "4i", 0.1467, 0, 0.8189], ["Bi", "4i", 0.2482, 0, 0.5236], ["Bi", "4i", 0.3387, 0, 0.1873], ["Bi", "4i", 0.4441, 0, 0.9041], ["Bi", "8j", 0.1454, 0.2476, 0.3386], ["Ta", "4e", 0.25, 0.25, 0], ["Ta", "8j", 0.0563, 0.2498, 0.6154], ["O", "4h", 0, 0.2228, 0.5], ["O", "4i", 0.0686, 0, 0.5549], ["O", "4i", 0.1159, 0, 0.1639], ["O", "4i", 0.1689, 0, 0.5078], ["O", "4i", 0.2652, 0, 0.9594], ["O", "4i", 0.3169, 0, 0.5115], ["O", "4i", 0.3811, 0, 0.9289], ["O", "4i", 0.4516, 0, 0.3316], ["O", "8j", 0.0515, 0.1981, 0.8923], ["O", "8j", 0.0719, 0.2887, 0.3142], ["O", "8j", 0.1191, 0.2904, 0.642], ["O", "8j", 0.1902, 0.2038, 0.921], ["O", "8j", 0.2396, 0.2012, 0.2851]], "relaxed_in": "r²SCAN", "starting_structure": "a calculated one from the Materials Project"}, "ground_state": {"method": "r²SCAN", "program": "dft", "energy_above_hull_meV_per_atom": 4, "magnetic_order": "none"}, "notes_on_the_results": {"notes": ["Every transition is moved up by 0.79 eV, which without the coupling would make the least direct gap 3.68 eV, as in HSE06. The coupling narrows r²SCAN's least direct gap by 0.32 eV, to 2.57 eV, which the shift makes 3.36 eV. It narrows r²SCAN's band gap by 0.31 eV, and the same change turns the 3.55 eV in HSE06 into 3.24 eV.", "Some polarisation reaches 1 per μm at 3.56 eV, and at 3.65 eV all of them do, a spread of 0.10 eV. The first polarisation lies nearly perpendicular to the bc plane and the last along b, 90° apart.", "Up to 10 eV, the mean ε₂, smoothed, has a peak of 8.6 at 5.8 eV.", "Without the coupling, by the same functional and shift, absorption would reach 1 per μm at 4.01 eV, which is 0.46 eV above its band gap of 3.55 eV; the spread between polarisations would be 0.14 eV; the index at 589 nm would be 2.41; the Abbe number would be 21.3; a film's efficiency would be 0.1%.", "The remaining notes are on the crystal's structure and ground state.", "The ground state's band edges weren't searched for again with spin–orbit coupling, so its gap with that may be too wide.", "Without spin–orbit coupling, a wide gap in r²SCAN of an oxide of Bi is typically within about 10% of the measured edge of absorption."]}, "run_times": {"this_property": ["r²SCAN single point (56 atoms, 12 k-points): 10 s on 16 vCPUs (AMD EPYC).", "HSE06 single point with band energies (56 atoms, 12 k-points, bands at 1 k-point): 47 s on 32 vCPUs (AMD EPYC).", "r²SCAN+SOC single point with band energies (56 atoms, 12 k-points, with a search for the band edges over many further k-points): 46 s on 16 vCPUs (AMD EPYC).", "r²SCAN+SOC single point with independent-particle optics (56 atoms, 20 k-points, 160-point k-mesh for the optics, 404 empty bands): 2.3 h on 32 vCPUs (Intel Xeon).", "r²SCAN single point with independent-particle optics, 2 runs (56 atoms, 202 empty bands): 7.5 min (20 k-points, 160-point k-mesh for the optics) and 20 min (25 k-points) on 16 vCPUs (AMD EPYC).", "Together these used 81 vCPU-hours."]}}